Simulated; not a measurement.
{"formula": "KNaNpO3", "space_group": "P2_1/m", "property": "refractive index and optical absorption", "method": {"name": "r²SCAN by independent particles, moved to HSE06's gap, without excitons, local fields, phonons or spin–orbit coupling", "program": "dft", "known_error": "We have no test on magnets, and in our tests on 54 other crystals with direct gaps over 1.2 eV, it missed the refractive index measured below the gap by 3% on average."}, "notes": ["Spin–orbit coupling, which is left out, splits a partly filled f shell, and may change the gap and this spectrum markedly.", "The onsets share the error of HSE06's gap. We have no test on such magnets, and in our tests on four magnetic dioxides of actinides HSE06 missed the measured gap by 0.3 eV on average.", "Coordinates of k are in the reciprocal axes of the conventional cell.", "The remaining notes are on the crystal's structure and ground state.", "A partly filled 5f shell has several states in r²SCAN, and a calculation can end in one that is up to 0.1 eV per atom above the lowest, with another gap and another ranking of the magnetic orders.", "The ground state's moments on neptunium are the spins alone, without the orbital moments that spin–orbit coupling brings. The real moments on neptunium, and their order, may be quite different, or they may vanish.", "r²SCAN puts the filled 5f levels of neptunium too high and the empty ones too low, so the real gap may be much wider than r²SCAN's, as it was by 1.5 to 2 eV in our tests of three dioxides.", "r²SCAN can choose the wrong magnetic order, or give one to a crystal that really has none."], "caution": "Some of these results are doubtful; see the notes after them.", "values": {"refractive_index_at_long_wavelengths": 1.84, "electronic_permittivity": 3.4, "refractive_index_at_589_nm": 1.9, "refractive_index_at_589_nm_by_polarisation": {"at 33° from a": 1.77, "at 31° from c": 1.94, "along b": 1.99}, "birefringence_at_long_wavelengths": 0.159, "birefringence_at_589_nm": 0.215, "abbe_number": 14, "onset_of_direct_absorption_at_1_per_μm_eV": 3.04, "onset_above_band_gap_eV": 0.1, "onset_of_direct_absorption_at_10_per_μm_eV": 3.13, "direct_absorption_at_589_nm_per_μm": 0, "efficiency_of_an_ideal_solar_cell_0.5_μm_thick_by_direct_absorption_percent": 4.1}, "structure": {"cell": {"a": 6.613, "b": 3.524, "c": 8.475, "beta": 91.19}, "sites": [["K", "2e", 0.0646, 0.25, 0.3245], ["Na", "2e", 0.7269, 0.25, 0.0114], ["Np", "2e", 0.4328, 0.25, 0.6797], ["O", "2e", 0.1757, 0.25, 0.815], ["O", "2e", 0.4287, 0.25, 0.187], ["O", "2e", 0.6808, 0.25, 0.4848]], "relaxed_in": "r²SCAN", "starting_structure": "a calculated one from the Alexandria database"}, "ground_state": {"method": "r²SCAN", "program": "dft", "energy_above_hull_meV_per_atom": 66, "magnetic_order": "ferromagnetic", "kind_of_order_is_decided_in_this_method": false}, "notes_on_the_results": {"notes": ["Every transition is moved up by 1.88 eV, which makes the least direct gap 2.96 eV, as in HSE06. The band gap in HSE06 is 2.94 eV, and without phonons nothing is absorbed between the two.", "The transition across r²SCAN's least direct gap, at the zone-boundary point k = (0.5, 0, −0.5), is forbidden or nearly so: its Kane energy 2|p|²/m is under 0.01 eV. No transition at that point up to 3.0 eV higher has a mean Kane energy of 1 eV.", "Some polarisation reaches 1 per μm at 3.03 eV, and at 3.34 eV all of them do, a spread of 0.31 eV. The first polarisation lies along b and the last at 19° from a, 90° apart.", "Up to 10 eV, the mean ε₂, smoothed by 0.1 eV, has peaks of 1.2 at 3.3 eV, 1.2 at 4.1 eV, 3.8 at 8.2 eV and 3.5 at 8.7 eV.", "Sunlight (AM1.5G) offers 2.2 mA/cm² above the band gap of 2.94 eV, of which a film 500 nm thick on a mirror, with no reflection at its front, absorbs 1.7. With only the radiative loss of a perfect absorber with that gap, a film's efficiency would be 4.1%. That is as uncertain as the absorption near the edge.", "The shift exceeds the gap that it corrects, so the strength of the absorption near the edge is uncertain. Where that absorption is strong, the index is uncertain too, even at long wavelengths. In a magnet one shift for all transitions is crude, and those within an ion's own shell, which colour many such crystals, are missing. With Np, spin–orbit coupling could lower the edge by anything from almost nothing to about 1.2 eV, and no value from this spectrum is corrected for that. If p, d or f levels of Np form a band edge, spin–orbit coupling mixes them, which can brighten a weak or forbidden transition, though not one that parity forbids, and can shrink the spread between polarisations. r²SCAN misplaces the f levels of Np, so the transitions from or to them are unreliable.", "The remaining notes are on the crystal's structure and ground state.", "The magnetic order is undecided, since the lowest states are too close to rank with confidence."]}, "run_times": {"this_property": ["HSE06 single point with band energies, 2 runs (12 atoms, 36 k-points, bands at 6 k-points, spin-polarised): 8.7 to 9.5 min each on 16 vCPUs (Intel Xeon).", "PBEsol+U single point, 2 runs (12 atoms, 18 k-points, spin-polarised): 14 to 81 s each on 4 vCPUs (Intel Xeon).", "PBEsol+U search for the lowest filling of the orbitals (12 atoms, 18 k-points, spin-polarised, light settings): 4.2 min on 4 vCPUs (Intel Xeon).", "r²SCAN single point with independent-particle optics, 2 runs (12 atoms, 216 k-points, spin-polarised): 1.9 min (1 k-point for the optics, 41 empty bands) and 10 min (65 empty bands, k·p interpolation between the k-points) on 16 vCPUs (Intel Xeon).", "Together these used 8.4 vCPU-hours."]}}